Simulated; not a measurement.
{"formula": "MgP2", "space_group": "Pna2_1", "property": "electronic permittivity and Born charges", "method": {"name": "HSE06 perturbation theory, with the ions held, on the structure from r²SCAN", "program": "dft", "known_error": "In our tests of HSE06 on 19 crystals without moments, the electronic permittivity was typically 2% from the measured one, and at worst 35% too low."}, "notes": ["The indices and the reflectance, at normal incidence, hold well below the gap and above the vibrations, and the polarisability is by Clausius and Mossotti's relation. A single permittivity is a mean over directions, and the single index and the reflectance follow from the mean electronic permittivity. The principal indices are listed lowest first, and the birefringence is their spread.", "Tensors have x along a and y in the plane of a and b, and a Born tensor is that of the atom at its site's listed position, with a row for each direction of the field. An element's sites are numbered in the structure's order.", "The structure's stability wasn't tested in HSE06.", "The remaining notes are on the crystal's structure and ground state.", "The gap in r²SCAN is typically 20 to 30% too narrow, by our tests."], "structure": {"cell": {"a": 9.845, "b": 5.373, "c": 5.243}, "sites": [["Mg", "4a", 0.1481, 0.1017, 0], ["P", "4a", 0.0047, 0.7274, 0.1435], ["P", "4a", 0.122, 0.4465, 0.3429]], "relaxed_in": "r²SCAN", "starting_structure": "a calculated one from the Alexandria database"}, "values": {"electronic_permittivity": 6.45, "refractive_index": 2.54, "principal_refractive_indices": [2.422, 2.493, 2.697], "birefringence": 0.275, "reflectance_below_the_gap": 0.189, "electronic_polarisability_Å3_per_formula_unit": 10.7, "electronic_permittivity_tensor": [[5.87, 0, 0], [0, 6.21, 0], [0, 0, 7.27]], "born_charges_e": [{"site": "Mg", "mean": 1.85, "tensor": [[2.02, -0.28, -0.34], [-0.1, 2.06, -0.14], [-0.05, 0.15, 1.47]]}, {"site": "P1", "mean": -0.96, "tensor": [[-0.95, -0.14, 0.45], [-0.04, -1.17, -0.14], [0.4, -0.01, -0.77]]}, {"site": "P2", "mean": -0.89, "tensor": [[-1.08, -0.01, -0.09], [-0.11, -0.9, -0.56], [-0.14, -0.55, -0.7]]}]}, "ground_state": {"method": "r²SCAN", "program": "dft", "energy_above_hull_meV_per_atom": 63, "magnetic_order": "none"}, "run_times": {"this_property": ["HSE06 single point (12 atoms, 18 k-points): 10 s on 16 vCPUs (AMD EPYC).", "HSE06 DFPT permittivity and Born charges with their ground state (12 atoms, 18 k-points, further k-points of its own for the field's response): 92 s on 16 vCPUs (AMD EPYC).", "Together these used 27 vCPU-minutes."]}}